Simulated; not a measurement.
{"step": "AlH3(N(CH3)3)* → AlH3* + N(CH3)3*", "covered_by": "Al*, 24 in the cell, or 17.1 a nm²", "face": "Al₃Ti(110)", "about": "Part of a network of reactions for the thermal atomic layer deposition of Al3Ti on itself. The slab was cut from the crystal at rev-vdW-DF2's lattice (a = 3.833, c = 8.610 Å), and is 8.1 Å thick, with its lowest 57% of atoms held and Al outermost. In rev-vdW-DF2 it had the lowest surface energy of 23 endings of 9 low-index faces that aren't polar, each in its smallest cell, at chemical potentials midway between those of the film's equilibria with its two neighbouring solids. In rev-vdW-DF2's tests of this slab with Cl, CO and an adatom, a finer k-mesh than the energies' moved an energy of adsorption by up to 0.03 eV (1.9%), a wider cell (where the site was the same) by 0.007 eV (0.5%), and more held layers by 0.07 eV (4.5%), where the percentages are of those energies' mean size.", "method": "Plane-wave PAW DFT in our DFT code. rev-vdW-DF2 made the structures and vibrations, from starts that learned potentials proposed, and r²SCAN+rVV10, optB88-vdW and RPBE are single points on those structures. optB88-vdW is close kin to rev-vdW-DF2, so their agreement shows little. RPBE has no dispersion, so it binds large fragments too weakly, to the slab and to each other. A star marks what is adsorbed. Energies are electronic, with no zero-point energy unless they say so. PET-MAD ran with D3 dispersion. The slab is Al66Ti18, with its lowest 48 atoms held, in a cell of 1.40 nm² by 30 Å, with a dipole correction. Its k-mesh is 2×2 shifted for structures and 3×3 shifted for energies, which are extrapolated from a Gaussian smearing of 0.2 eV. Each energy had a search for lower electronic states. rev-vdW-DF2's also tested for a magnet, and the other methods have spin only where it found one. In a bond or a structure the slab's atoms are marked (s) and the layer's (l), and z is from the slab's highest atom under the layer alone. Atoms count as bonded within 1.22 times the sum of their covalent radii plus 0.1 Å, and hollows of different stacking aren't told apart. Wavenumbers are with the slab held still, so by the reduced mass the stretch of a bond to one of its atoms is too low, by up to about half where that atom is much the lighter. The layer is held still too, so the stretch of a heavy atom's bond to one of its light atoms can be several times too low. The layer serves as the surface. Its atoms stay near their places in the lowest arrangement found in which all touch the slab, and none of the slab's moves by over about 1.8 Å. Each energy is taken against that layer alone. Whatever the equation names is added to the whole layer. Whether such a layer would form, or last at a process's temperature, isn't tested here. Each reactant and product is at its lowest found, in a cell of its own with the whole layer.", "the_layer_alone_in_rev-vdW-DF2": {"copies_by_their_bonds": {"Al to 1 Al": 12, "Al to 5 Al": 6, "Al to 4 Al and 1 Ti": 6}, "contacts_of_bonding_length_between_copies": {"Al–Al": 72}}, "search": "The learned potential PET-MAD began 18 scans and 40 guesses with the bonds half made, and refined the lowest. DFT tried 3 of its lowest paths, and a lower one may exist. Moves between sites are taken to be faster than the step.", "known_errors": ["Against 15 barriers of small molecules on Ru, Rh, Ir and NiAl, derived from measurements (three are those of functionals that match molecular beams, one of them RPBE), the mean absolute error was 0.41 eV (46% of the mean size) in rev-vdW-DF2, 0.50 (55%) in r²SCAN+rVV10, 0.35 (39%) in optB88-vdW and 0.16 (18%) in RPBE. On average rev-vdW-DF2 put the 7 from the gas 0.56 eV (77%) too low, the 5 splittings on the surface 0.29 eV (31%) too low and the 3 recombinations 0.28 eV (22%) too high. In rev-vdW-DF2, 29 differences between them of over 0.2 eV (0.87 on average) were 58% off, and 86% had the right sign. So rev-vdW-DF2 missed our pass mark (0.2 eV and 25%, with differences under 50% off and 85% right in sign). RPBE met it. Trends between faces are barely tested. No measured case had a halogen, a precursor or a large ligand, or was on Mo or a silicide.", "In all 26 whole reactions that were checked against tabulated enthalpies (of metal halides, carbonyls and RuO₄), all four methods put the way from the gaseous precursor to the film too far uphill, by a mean 1.6 to 1.9 eV a molecule (47% to 57% of the mean size). Their spread doesn't show this error, and how it's shared among the steps is unknown.", "That check is of clean faces. Among spectators only two values were checked, water's binding among O on Ru and CO's barrier to burning among O on Rh (with 0.44 of a layer, against the measured 0.5), and the mean absolute error was 0.18 eV (20% of the mean size) in rev-vdW-DF2, 0.33 (37%) in r²SCAN+rVV10, 0.18 (21%) in optB88-vdW and 0.27 (30%) in RPBE. These are too few for a pass.", "A lower arrangement may exist. A fragment that is no step's reactant has seldom had such a start.", "Of 161 random states and tops on covered faces, a search twice as long from another seed found one lower by over 0.1 eV for 29 (18%), by 1.12 eV at most, and only a higher one for 25. It found one for 1 of the 2 that had none.", "In 14 random cases with no spin in the narrower cells, VASP's r²SCAN+rVV10 gave the saddles' heights over their two ends within 0.008 eV of this program's on average (1.0% of their mean size), and 0.04 eV at worst."], "outcome": "The top is a saddle that was converged on DFT's forces, with a negative curvature along its mode. DFT relaxations from its two sides gave the structures before and after it. Those could stop at 0.05 eV/Å, so either may be a shelf and no true minimum.", "top_above_the_reactants_eV": {"covered": {"r²SCAN+rVV10": 1.04, "optB88-vdW": 0.75, "RPBE": 0.75}, "clean": {"rev-vdW-DF2": 0.57, "r²SCAN+rVV10": 0.7, "optB88-vdW": 0.54, "RPBE": 0.46}}, "top_above_the_free_molecule_eV": {"covered": {"r²SCAN+rVV10": -0.11, "optB88-vdW": -0.11, "RPBE": 0.59, "signs": "differ, but only by RPBE's"}, "clean": {"rev-vdW-DF2": -0.89, "r²SCAN+rVV10": -0.98, "optB88-vdW": -0.84, "RPBE": -0.17}}, "rise_of_the_top_from_the_clean_face_eV": {"r²SCAN+rVV10": 0.87, "optB88-vdW": 0.73, "RPBE": 0.76, "signs": "agree"}, "rates": {"about": "By transition-state theory, at kT/h over the highest in free energy of the top and the two sides, with no tunnelling, diffusion or count of equivalent paths. Where two fragments meet, a constant is per site, and is to be multiplied by both coverages. The adsorbate's atoms vibrate harmonically on a rigid slab, with imaginary modes and those under 50 cm⁻¹ raised to that, which understates the entropy of what is loosely bound. They leave out the layer's own vibrations and the entropy of its arrangements. The products apart have no energy here, so no rise to them is counted.", "°C": [200, 300, 400], "forward": {"rev-vdW-DF2_zero_point_change_to_the_top_eV": -0.09, "rev-vdW-DF2_prefactor_over_the_top_at_300_°C_per_s": "1.2e+13", "log10_rate_constant_per_s": {"rev-vdW-DF2": [5.5, 6.9, 7.9], "r²SCAN+rVV10": [2.9, 4.8, 6.0], "optB88-vdW": [6.0, 7.3, 8.2], "RPBE": [6.0, 7.3, 8.2], "range": [3.1, 2.5, 2.2], "range_without_RPBE": [3.1, 2.5, 2.2]}}, "from_the_gas": {"about": "Of an ideal gas that is trapped at every collision, and then either leaves or takes this step, on 15 sites a nm².", "collisions_per_site_and_s_at_10_Pa": [8600.0, 7800.0, 7200.0], "log10_chance_per_collision": {"rev-vdW-DF2": [-3.0, -3.2, -3.3], "r²SCAN+rVV10": [-3.1, -3.3, -3.4], "optB88-vdW": [-3.1, -3.2, -3.3], "RPBE": [-10.6, -9.4, -8.6], "range": [7.6, 6.2, 5.3], "range_without_RPBE": [0.1, 0.1, 0.1]}}}, "in_rev-vdW-DF2": {"apart": {"AlH3(N(CH3)3)*": "Al to 5 Al; H to 1 Al (×3)"}, "along_the_path": {"before": {"parting_Al1–N6_Å": 2.11, "bonded": "Al to 5 Al; H to 1 Al (×3)"}, "top": {"eV_against_the_top_on_the_structures_mesh": 0.0, "parting_Al1–N6_Å": 3.33, "bonded": "Al to 5 Al; H to 1 Al (×3)"}, "after": {"eV_against_the_top_on_the_structures_mesh": -0.33, "parting_Al1–N6_Å": 3.79, "bonded": "Al to 5 Al; N to 1 Al; H to 1 Al (×3)"}}, "at_the_top": {"bonds_to_the_slab_Å": {"Al1–Al(l)": [2.65, 2.73, 2.75, 2.79, 2.83], "H15–Al(l)": [1.79], "H16–Al(l)": [1.79], "H17–Al(l)": [1.92]}, "own_bonds_Å": {"C2–N6": 1.46, "N6–C7": 1.46, "N6–C11": 1.46, "Al1–H15": 1.73, "Al1–H16": 1.75, "Al1–H17": 1.7}, "bader_charge_e": -1.03, "bader_charges_e": {"Al1": 1.46, "C2": 0.32, "N6": -0.98, "C7": 0.31, "C11": 0.33}, "work_function_eV": {"the_layer_alone": 4.32, "with_it": 3.79}, "wavenumbers_cm-1": "23i 47 58 72 109 131 164 211 221 254 281 296 387 414 416 473 521 588 716 811 944 1016 1018 1031 1078 1078 1144 1170 1196 1247 1251 1291 1386 1389 1396 1420 1422 1425 1428 1443 1450 1456 2842 2844 2853 2954 2956 2961 3000 3007 3014", "structure_Å": "Al1 0.00 0.00 4.04; C2 -2.78 1.40 6.37; H3 -2.54 0.33 6.37; H4 -3.15 1.69 7.37; H5 -3.59 1.57 5.64; N6 -1.61 2.17 5.97; C7 -1.92 3.60 5.91; H8 -2.22 4.00 6.91; H9 -1.04 4.16 5.56; H10 -2.74 3.78 5.20; C11 -0.50 1.94 6.89; H12 -0.74 2.27 7.92; H13 0.40 2.48 6.55; H14 -0.26 0.86 6.93; H15 1.11 -1.24 4.51; H16 1.16 1.21 4.51; H17 -1.31 -0.98 4.50; Al(l) -0.12 -0.14 1.39; Al(l) -1.55 -2.12 2.98; Al(l) 1.36 -2.15 2.98; Al(l) -1.50 2.05 2.89; Al(l) 1.37 2.10 2.96"}}, "run_times": ["a search for a fragment's layers with the learned potential PET-MAD (114 atoms): 1,811 s on 16 vCPUs (AMD EPYC).", "anneals by molecular dynamics, and relaxations with a learned potential, and not DFT (108 atoms): 63 s on one shared H100.", "relaxations with a learned potential, and not DFT (108 atoms): 2 s on one shared H100.", "rev-vdW-DF2 relaxation of a slab in our DFT code, 4 runs (108 atoms): 74 to 204 s each on 16 vCPUs (AMD EPYC, Intel Xeon).", "rev-vdW-DF2 single point on a slab in our DFT code, with a search for lower electronic states, 4 runs (108 to 125 atoms): 25 to 453 s each on 16 vCPUs (AMD EPYC, Intel Xeon).", "a search for a fragment's poses with the learned potential PET-MAD (125 atoms): 1,178 s on 16 vCPUs (Intel Xeon).", "a search for a step's saddles with the learned potential PET-MAD (125 atoms): 1,945 s on 16 vCPUs (Intel Xeon).", "rev-vdW-DF2 search for a saddle and its ends in our DFT code, with the learned potential PET-MAD choosing the steps (125 atoms): 953 s on 16 vCPUs (AMD EPYC).", "r²SCAN+rVV10 single point on a slab in our DFT code, with a search for lower electronic states, 2 runs (108 to 125 atoms): 122 to 357 s each on 16 vCPUs (AMD EPYC, Intel Xeon).", "optB88-vdW single point on a slab in our DFT code, with a search for lower electronic states, 2 runs (108 to 125 atoms): 81 to 102 s each on 16 vCPUs (Intel Xeon).", "RPBE single point on a slab in our DFT code, with a search for lower electronic states, 2 runs (108 to 125 atoms): 38 to 51 s each on 16 vCPUs (AMD EPYC, Intel Xeon).", "rev-vdW-DF2 force constants of an adsorbate by finite differences in our DFT code, 3 runs (125 atoms): 427 to 835 s each on 16 vCPUs (AMD EPYC, Intel Xeon)."]}